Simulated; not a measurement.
{"formula": "VRuSb", "space_group": "F-43m", "property": "large polarons", "method": {"name": "r²SCAN, by Fröhlich's model and Feynman's solution of it, from the band masses, the Born charges and the vibrations at Γ", "program": "dft", "known_error": "In our tests on six simple semiconductors and halides, the electrons' coupling lay within 20% of the value that follows from measurements in five (listed by Devreese, arXiv:cond-mat/0004497) and was half of it in CuCl (whose measured phonon we took from memory), and holes, edges of d or f bands and compounds of Pb, Bi or Po weren't tested."}, "notes": ["Spin–orbit coupling is left out. Where an edge is made of the levels of Sb, other than s levels, it can change that carrier's mass severalfold, and the other values change with the mass.", "Masses are in electron masses, at the polar phonons' energy from each band edge, and α is the Fröhlich coupling. The model leaves out short-range forces, which can trap a carrier whatever its α."], "caution": "Some of these results are doubtful; see the notes after them.", "structure": {"cell": {"a": 6.007}, "sites": [["V", "4a", 0, 0, 0], ["Ru", "4c", 0.25, 0.25, 0.25], ["Sb", "4b", 0.5, 0.5, 0.5]], "relaxed_in": "r²SCAN", "starting_structure": "a calculated one from the Materials Project"}, "values": {"electron_frohlich_coupling": 0.24, "electron_polaron_binding_meV": 8.9, "electron_polaron_mass_m_e": 0.57, "hole_frohlich_coupling": 0.295, "hole_polaron_binding_meV": 11, "hole_polaron_mass_m_e": 0.9, "mean_longitudinal_polar_phonon_meV": 37}, "ground_state": {"method": "r²SCAN", "program": "dft", "energy_above_hull_meV_per_atom": 14, "magnetic_order": "none"}, "notes_on_the_results": {"notes": ["ε∞ is 26.71 and ε₀ is 48.6, and 1/ε∞ − 1/ε₀, as a mean over directions, is 0.0169. The longitudinal polar modes that screen most lie at about 38 meV.", "Electrons, at X: the conductivity mass is 0.54, and α uses ⟨√m⟩² = 0.55. Summed over the polar modes, α is 0.24, and with a mean phonon of 37 meV the length √(ħ/2mω) is 13.7 Å. The polaron is bound by 8.9 meV, and its mass is 0.57.", "Holes, at L: the conductivity mass is 0.85, and α uses ⟨√m⟩² = 0.82, over 2 bands. Summed over the polar modes, α is 0.29, and with a mean phonon of 37 meV the length √(ħ/2mω) is 11.2 Å. The polaron is bound by 10.9 meV, and its mass is 0.90.", "With so narrow a calculated gap, ε∞ and a light band's mass can be far off, and the polarons' values with them.", "The remaining notes are on the crystal's structure and ground state.", "In r²SCAN, a gap as narrow as this crystal's is often half the real one, or less."]}, "run_times": {"this_property": ["r²SCAN DFPT Γ-point phonons, permittivity and Born charges with their ground state (3 atoms, 432 k-points, further k-points of its own for the field's response): 19 s on 4 vCPUs (AMD EPYC).", "r²SCAN single point with band energies, 2 runs (3 atoms, 432 k-points): 5 s (bands at 56 k-points) and 6 s (bands at 35 k-points) on 4 vCPUs (AMD EPYC).", "Together these used 2.0 vCPU-minutes."]}}